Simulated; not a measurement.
{"formula": "HfO2", "crystal": "monoclinic HfO2", "space_group": "P2_1/c", "property": "how much a point defect lowers the lattice thermal conductivity", "of": {"defect": "Ti on Hf's site", "site": "4e (0.2237, 0.0417, 0.2922)", "charge": 0, "unpaired_electrons": 0, "guest's_distance_from_that_site_in_r²SCAN_Å": 0.08, "masses_amu": {"Ti": 47.9, "Hf": 178.5}, "1e20_per_cm3_as_percent_of_the_atoms": 0.11}, "series": ["Defects on Hf's site in monoclinic HfO2, at a charge of 0, as scatterers of heat", "Ti on Hf's site in monoclinic HfO2, at each charge, as a scatterer of heat", "Ti on Hf's site in different crystals, at a charge of 0, as a scatterer of heat"], "method": {"programs": "VASP 6.6.1 for the forces, phono3py 4.13 for three-phonon scattering and the Boltzmann equation, FourPhonon 1.3 for four-phonon scattering, and our own scripts for the sum over the three lowest branches, isotope scattering (by Tamura's formula), relaxations, force constants and T-matrix", "steps": ["The defect's spin and starting structure were taken from a separate search of ours in VASP, among several structures. By that search's energies in r²SCAN, set against HSE06's band edges, this is its stable charge for Fermi levels from 0.5 to 3.95 eV above the valence-band top, in a gap of 5.68 eV.", "It was relaxed in r²SCAN in supercells of 72 and 144 sites, and from r²SCAN's structure in HSE06 and in PBEsol in 72, each at that method's own lattice constants. Its distances and stretching constants are given for the large supercell in r²SCAN, and for the small one in the other two.", "In each of those, force constants were calculated for the guest and its first neighbours, and for any far-moved or spin-bearing atoms and their neighbours, by moves of ±0.02 Å, with symmetry used for equivalent atoms. In r²SCAN's small supercell that was done for the nearest 14 atoms, out to about the second neighbours, and every method takes the outer ones' part from there. HSE06 and PBEsol take the change from the small supercell to the large one from r²SCAN. Further out, to about 9 Å, the change in the force constants comes from the defect's strain and the pure crystal's third-order constants.", "Each phonon's rate of scattering is the T-matrix's, which holds to all orders for one defect in an endless crystal (after Mingo and others, 2010). It's averaged over the defect's orientations, multiplied by the concentration, and added to the phonon's other rates. A rate that is given for a frequency is a weighted mean over the phonons within about 12% of it, each scaled to it as the fourth power (or within about 20% and as the square, for the pure crystal's). So near a sharp resonance it can be far from the rate at that very frequency. Mass and bonds interfere, so their separate parts don't add up to the whole. A resonance here is a frequency at which one scattering channel's phase shift rises through an odd multiple of π/2, where that channel scatters as strongly as it can. It may be sharp or very broad, and is counted only if the shift goes on by at least 0.1π before it falls back. The shifts are found with the crystal's spectrum smoothed over about 0.2% of its highest frequency, so a resonance that needs a sharper feature of that spectrum, such as a flat band's edge, isn't counted. In 200 tests on coarser grids of frequencies and wavevectors, 96% gave the same result within 3%. In the others the lowest resonance moved by up to 60%, or was found on only one grid.", "The pure crystal was relaxed in each method, at 0 K and with no thermal expansion. HSE06's was relaxed in r²SCAN with the hybrid's change in the forces and stress added, as found in a supercell of 72 atoms.", "Its harmonic force constants come from moving each atom by ±0.02 Å, in r²SCAN in a supercell of 144 atoms. HSE06's and PBEsol's are those, plus the method's own difference from r²SCAN in 72 atoms. Each supercell has one k-point, away from Γ, and a cutoff of 420 eV. The dipoles' long-range part has VASP's Born charges in PBEsol, and the electronic permittivity in r²SCAN from our DFT code. It's multiplied by 1.03 in HSE06 and 0.92 in PBEsol, as fitted to their distant force constants.", "Its third- and fourth-order constants were fitted to the forces in small, randomly shaken supercells, in r²SCAN and in PBEsol. HSE06 has no fit of its own. It takes r²SCAN's, with the third order multiplied by 1.02, the ratio of the two methods' cubic forces in one shaken supercell.", "The conductivity is the lattice's alone, with three-phonon, four-phonon and natural isotope scattering, and is a mean over directions unless one is named. Relaxation times were summed over a mesh of 2,197 wavevectors, except in the three lowest branches, which our own script summed over 6,000 distinct ones that crowd towards Γ. There the three- and four-phonon rates are interpolated, with the three-phonon ones near Γ calculated on meshes two and four times as fine. For longer waves than were calculated, both are taken to fall as the square of the frequency. What the full solution of the Boltzmann equation adds to the relaxation times' result was taken from a mesh of 125 wavevectors, and the tunnelling between branches was added."], "known_error": "This method missed our pass mark against measurements at 300 K. For 11 impurities that give few free carriers, r²SCAN's added thermal resistivity is typically off by a factor of 1.6, either way, where the mark was 1.5. The worst three are off by 2.5 to 3, and the conductivity itself typically by 22%. Of 21 pairs of their samples that differ clearly, 15 are in the right order. A twelfth impurity gave no result. No oxide is in that check. The change in the force constants is cut off beyond the nearest atoms, in every method alike. Against r²SCAN's own forces for a frozen sound wave, on ten dopants, that put the bonds' part of the scattering off by about 10% in the middle of the acoustic band, and by a typical factor of 1.5 (2.7 at worst) at the lowest frequencies tested, either way. Against published calculations of 12 defects, r²SCAN's added resistivity is within 40% for nine. For three shallow dopants it's about two to four times smaller than theirs, which we haven't explained."}, "results": {"r²SCAN": {"mean_conductivity_at_300_K_W_per_m_K": {"pure": 13.1, "1e17 per cm³": 13.1, "1e18 per cm³": 13.1, "1e19 per cm³": 13.0, "1e20 per cm³": 12.2, "1e21 per cm³": 8.63}, "defects_per_cm3_that_lower_it_by": {"a tenth": 1.6e+20, "half": "over 1e21"}, "with_1e20_defects_per_cm3": {"fall_at_300_K_percent": 6.7, "added_thermal_resistivity_at_300_K_m_K_per_kW": 5.5, "conductivity_at_300_K_with_part_of_the_scattering_W_per_m_K": {"the change of mass alone": 12.4, "the change of the bonds alone": 12.0}, "other_conductivities_W_per_m_K": {"along a, at 300 K": {"pure": 13.1, "with_defects": 12.2}, "along b, at 300 K": {"pure": 14.9, "with_defects": 13.9}, "across a and b, at 300 K": {"pure": 11.2, "with_defects": 10.5}, "at 200 K": {"pure": 21.7, "with_defects": 19.2}, "at 400 K": {"pure": 9.51, "with_defects": 9.08}, "at 600 K": {"pure": 6.32, "with_defects": 6.15}, "with boundaries that limit free paths to 20 nm, at 300 K": {"pure": 5.41, "with_defects": 5.08}, "with boundaries that limit free paths to 100 nm, at 300 K": {"pure": 8.42, "with_defects": 7.8}, "with boundaries that limit free paths to 1000 nm, at 300 K": {"pure": 11.4, "with_defects": 10.5}}, "below_which_half_of_the_heat_is_carried_by_relaxation_times_at_300_K": {"frequency_THz": {"pure": 2.3}, "free_path_nm": {"pure": 41}}, "mean_scattering_rates_of_phonons_at_300_K_per_ns": {"1.5 THz": {"by_the_defects": 1.1, "by_their_mass_alone": 0.56, "by_their_bonds_alone": 0.84, "in_the_pure_crystal": 40}, "2 THz": {"by_the_defects": 3.1, "by_their_mass_alone": 1.8, "by_their_bonds_alone": 4.9, "in_the_pure_crystal": 61}, "3 THz": {"by_the_defects": 14, "by_their_mass_alone": 11, "by_their_bonds_alone": 36, "in_the_pure_crystal": 120}, "4 THz": {"by_the_defects": 32, "by_their_mass_alone": 35, "by_their_bonds_alone": 30, "in_the_pure_crystal": 180}, "6 THz": {"by_the_defects": 51, "by_their_mass_alone": 49, "by_their_bonds_alone": 32, "in_the_pure_crystal": 330}, "8 THz": {"by_the_defects": 83, "by_their_mass_alone": 27, "by_their_bonds_alone": 46, "in_the_pure_crystal": 670}}}, "lowest_resonance": {"frequency_THz": 8.2}, "the_guest's_neighbours": [{"to": "1 O", "distance_Å": 1.89, "stretching_constant_eV_per_Å2": 7.6}, {"to": "1 O", "distance_Å": 1.93, "stretching_constant_eV_per_Å2": 4.9}, {"to": "1 O", "distance_Å": 2.03, "stretching_constant_eV_per_Å2": 2.5}, {"to": "1 O", "distance_Å": 2.1, "stretching_constant_eV_per_Å2": 0.2}, {"to": "1 O", "stretching_constant_eV_per_Å2": 0.4}, {"to": "1 O", "distance_Å": 2.27, "stretching_constant_eV_per_Å2": -2.0}, {"to": "1 O", "stretching_constant_eV_per_Å2": -2.9}], "Hf's_neighbours_in_the_pure_crystal": [{"to": "1 O", "distance_Å": 2.03, "stretching_constant_eV_per_Å2": 7.6}, {"to": "1 O", "distance_Å": 2.04, "stretching_constant_eV_per_Å2": 6.7}, {"to": "2 O", "distance_Å": 2.13, "stretching_constant_eV_per_Å2": 4.0}, {"to": "1 O", "distance_Å": 2.15, "stretching_constant_eV_per_Å2": 3.6}, {"to": "1 O", "distance_Å": 2.22, "stretching_constant_eV_per_Å2": 0.2}, {"to": "1 O", "distance_Å": 2.24, "stretching_constant_eV_per_Å2": 1.1}], "principal_stiffnesses_against_moving_that_atom_alone_eV_per_Å2": {"Ti": [17.4, 19.1, 20.6], "Hf in the pure crystal": [23.6, 24.7, 25.1]}}, "HSE06": {"mean_conductivity_at_300_K_W_per_m_K": {"pure": 13.0, "1e17 per cm³": 13.0, "1e18 per cm³": 13.0, "1e19 per cm³": 12.9, "1e20 per cm³": 12.1, "1e21 per cm³": 8.31}, "defects_per_cm3_that_lower_it_by": {"a tenth": 1.4e+20, "half": "over 1e21"}, "with_1e20_defects_per_cm3": {"fall_at_300_K_percent": 7.4, "added_thermal_resistivity_at_300_K_m_K_per_kW": 6.1, "conductivity_at_300_K_with_part_of_the_scattering_W_per_m_K": {"the change of mass alone": 12.3, "the change of the bonds alone": 11.6}, "other_conductivities_W_per_m_K": {"along a, at 300 K": {"pure": 13.2, "with_defects": 12.2}, "along b, at 300 K": {"pure": 14.6, "with_defects": 13.5}, "across a and b, at 300 K": {"pure": 11.4, "with_defects": 10.6}, "at 200 K": {"pure": 21.7, "with_defects": 18.9}, "at 400 K": {"pure": 9.49, "with_defects": 9.01}, "at 600 K": {"pure": 6.31, "with_defects": 6.13}, "with boundaries that limit free paths to 20 nm, at 300 K": {"pure": 5.4, "with_defects": 5.05}, "with boundaries that limit free paths to 100 nm, at 300 K": {"pure": 8.4, "with_defects": 7.73}, "with boundaries that limit free paths to 1000 nm, at 300 K": {"pure": 11.3, "with_defects": 10.4}}, "below_which_half_of_the_heat_is_carried_by_relaxation_times_at_300_K": {"frequency_THz": {"pure": 2.3}, "free_path_nm": {"pure": 41}}, "mean_scattering_rates_of_phonons_at_300_K_per_ns": {"1.5 THz": {"by_the_defects": 1.3, "by_their_mass_alone": 0.55, "by_their_bonds_alone": 1.3, "in_the_pure_crystal": 40}, "2 THz": {"by_the_defects": 3.9, "by_their_mass_alone": 1.7, "by_their_bonds_alone": 8.7, "in_the_pure_crystal": 61}, "3 THz": {"by_the_defects": 16, "by_their_mass_alone": 11, "by_their_bonds_alone": 46, "in_the_pure_crystal": 120}, "4 THz": {"by_the_defects": 32, "by_their_mass_alone": 34, "by_their_bonds_alone": 34, "in_the_pure_crystal": 190}, "6 THz": {"by_the_defects": 51, "by_their_mass_alone": 48, "by_their_bonds_alone": 36, "in_the_pure_crystal": 330}, "8 THz": {"by_the_defects": 87, "by_their_mass_alone": 27, "by_their_bonds_alone": 53, "in_the_pure_crystal": 670}}}, "lowest_resonance": {"frequency_THz": 6.2}, "the_guest's_neighbours": [{"to": "1 O", "distance_Å": 1.87, "stretching_constant_eV_per_Å2": 8.0}, {"to": "1 O", "distance_Å": 1.92, "stretching_constant_eV_per_Å2": 4.4}, {"to": "1 O", "distance_Å": 2.0, "stretching_constant_eV_per_Å2": 3.0}, {"to": "1 O", "stretching_constant_eV_per_Å2": -0.5}, {"to": "1 O", "stretching_constant_eV_per_Å2": -0.1}, {"to": "1 O", "distance_Å": 2.29, "stretching_constant_eV_per_Å2": -2.7}, {"to": "1 O"}], "Hf's_neighbours_in_the_pure_crystal": [{"to": "1 O", "distance_Å": 2.03, "stretching_constant_eV_per_Å2": 7.2}, {"to": "1 O", "distance_Å": 2.04, "stretching_constant_eV_per_Å2": 6.5}, {"to": "2 O", "stretching_constant_eV_per_Å2": 4.0}, {"to": "1 O", "distance_Å": 2.15, "stretching_constant_eV_per_Å2": 3.6}, {"to": "1 O", "distance_Å": 2.22, "stretching_constant_eV_per_Å2": -0.2}, {"to": "1 O", "distance_Å": 2.23, "stretching_constant_eV_per_Å2": 1.0}], "principal_stiffnesses_against_moving_that_atom_alone_eV_per_Å2": {"Ti": [17.7, 19.3, 21.3], "Hf in the pure crystal": [24.0, 25.2, 25.5]}}, "PBEsol": {"mean_conductivity_at_300_K_W_per_m_K": {"pure": 13.2, "1e17 per cm³": 13.2, "1e18 per cm³": 13.2, "1e19 per cm³": 13.1, "1e20 per cm³": 12.3, "1e21 per cm³": 8.77}, "defects_per_cm3_that_lower_it_by": {"a tenth": 1.6e+20, "half": "over 1e21"}, "with_1e20_defects_per_cm3": {"fall_at_300_K_percent": 6.6, "added_thermal_resistivity_at_300_K_m_K_per_kW": 5.4, "conductivity_at_300_K_with_part_of_the_scattering_W_per_m_K": {"the change of mass alone": 12.5, "the change of the bonds alone": 12.2}, "other_conductivities_W_per_m_K": {"along a, at 300 K": {"pure": 13.0, "with_defects": 12.1}, "along b, at 300 K": {"pure": 15.4, "with_defects": 14.3}, "across a and b, at 300 K": {"pure": 11.3, "with_defects": 10.6}, "at 200 K": {"pure": 22.2, "with_defects": 19.7}, "at 400 K": {"pure": 9.56, "with_defects": 9.13}, "at 600 K": {"pure": 6.33, "with_defects": 6.16}, "with boundaries that limit free paths to 20 nm, at 300 K": {"pure": 5.37, "with_defects": 5.04}, "with boundaries that limit free paths to 100 nm, at 300 K": {"pure": 8.44, "with_defects": 7.82}, "with boundaries that limit free paths to 1000 nm, at 300 K": {"pure": 11.4, "with_defects": 10.6}}, "below_which_half_of_the_heat_is_carried_by_relaxation_times_at_300_K": {"frequency_THz": {"pure": 2.3}, "free_path_nm": {"pure": 42}}, "mean_scattering_rates_of_phonons_at_300_K_per_ns": {"1.5 THz": {"by_the_defects": 1.0, "by_their_mass_alone": 0.59, "by_their_bonds_alone": 0.7, "in_the_pure_crystal": 40}, "2 THz": {"by_the_defects": 3.0, "by_their_mass_alone": 1.8, "by_their_bonds_alone": 4.0, "in_the_pure_crystal": 60}, "3 THz": {"by_the_defects": 14, "by_their_mass_alone": 11, "by_their_bonds_alone": 34, "in_the_pure_crystal": 120}, "4 THz": {"by_the_defects": 33, "by_their_mass_alone": 35, "by_their_bonds_alone": 29, "in_the_pure_crystal": 180}, "6 THz": {"by_the_defects": 53, "by_their_mass_alone": 49, "by_their_bonds_alone": 31, "in_the_pure_crystal": 320}, "8 THz": {"by_the_defects": 88, "by_their_mass_alone": 30, "by_their_bonds_alone": 46, "in_the_pure_crystal": 670}}}, "lowest_resonance": {"frequency_THz": 6.0}, "the_guest's_neighbours": [{"to": "1 O", "distance_Å": 1.89, "stretching_constant_eV_per_Å2": 7.2}, {"to": "1 O", "distance_Å": 1.92, "stretching_constant_eV_per_Å2": 4.4}, {"to": "1 O", "distance_Å": 2.02, "stretching_constant_eV_per_Å2": 2.7}, {"to": "1 O", "distance_Å": 2.1, "stretching_constant_eV_per_Å2": 0.0}, {"to": "1 O", "stretching_constant_eV_per_Å2": 0.2}, {"to": "1 O", "distance_Å": 2.23, "stretching_constant_eV_per_Å2": -1.4}, {"to": "1 O", "stretching_constant_eV_per_Å2": -3.0}], "Hf's_neighbours_in_the_pure_crystal": [{"to": "1 O", "distance_Å": 2.03, "stretching_constant_eV_per_Å2": 7.2}, {"to": "1 O", "distance_Å": 2.04, "stretching_constant_eV_per_Å2": 6.7}, {"to": "2 O", "distance_Å": 2.13, "stretching_constant_eV_per_Å2": 4.1}, {"to": "1 O", "distance_Å": 2.15, "stretching_constant_eV_per_Å2": 3.5}, {"to": "1 O", "distance_Å": 2.22, "stretching_constant_eV_per_Å2": 0.3}, {"to": "1 O", "distance_Å": 2.22, "stretching_constant_eV_per_Å2": 1.7}], "principal_stiffnesses_against_moving_that_atom_alone_eV_per_Å2": {"Ti": [16.7, 18.3, 19.6], "Hf in the pure crystal": [23.0, 24.4, 24.5]}}}, "structure": {"host": {"cell_in_Å": {"r²SCAN": {"a": 5.09, "b": 5.158, "c": 5.266, "β": 99.473}, "HSE06": {"a": 5.091, "b": 5.147, "c": 5.263, "β": 99.523}, "PBEsol": {"a": 5.075, "b": 5.156, "c": 5.243, "β": 99.625}}, "sites_in_r²SCAN": [["Hf", "4e", 0.2237, 0.0417, 0.2922], ["O", "4e", 0.0523, 0.7422, 0.5209], ["O", "4e", 0.4295, 0.1655, 0.6568]], "starting_structure": "a measured one from the Crystallography Open Database"}, "the_guest's_place_in_r²SCAN_as_fractions_of_the_cell": [0.238, 0.048, 0.294], "nearby_atoms_in_r²SCAN_in_Å_from_the_guest_with_x_along_a_and_y_in_the_plane_of_a_and_b": [["Ti", 0.0, 0.0, 0.0], ["O", 1.06, 1.41, -0.69], ["O", 1.58, -1.08, 0.23], ["O", 0.65, 0.59, 1.83], ["O", -0.68, -1.44, -1.37], ["O", -1.59, 1.05, 0.93], ["O", -1.2, 1.01, -1.64], ["O", -1.13, -1.58, 1.19], ["Hf", 2.37, -0.46, 2.14], ["Hf", -0.5, 2.11, 2.57], ["Hf", 0.34, 2.1, -2.61], ["Hf", -2.26, 2.52, -0.44], ["Hf", -2.24, -2.58, -0.43], ["Hf", -2.68, -0.47, 2.13]]}, "notes": {"on all the methods": ["These values are for this defect alone, spread at random, with no clusters or precipitates. The higher concentrations may be far more than the crystal can dissolve.", "Spin–orbit coupling is left out.", "In r²SCAN, the added resistivity at 1e20 per cm³ changes by 0.71% without the finest mesh of wavevectors, by relaxation times, and by 2.1% if the second neighbours' own force constants come from the strain alone.", "One of the pure crystal's shear moduli can be found from its long waves in two ways, which elasticity requires to agree. As speeds of sound, they differ by 9% in r²SCAN, probably from errors in the supercell's most distant force constants. ", "The fit of r²SCAN's third-order constants leaves 9.4% of the cubic forces unexplained, against 3 to 6% in most of our crystals, so the pure crystal's scattering is less sure.", "The pure crystal's own force constants and scattering rates were calculated once beforehand, in 731 core-hours, which the runs below leave out."]}, "run_times": ["r²SCAN relaxation in VASP (72 atoms): 784 s on 16 vCPUs (AMD EPYC).", "r²SCAN force constants in VASP, 3 runs (72 atoms): 1,507 to 1,584 s each on 16 vCPUs (AMD EPYC).", "the change in the force constants, and the supercell's stability, 4 runs: 2 to 3 s each on 4 vCPUs (AMD EPYC, Intel Xeon).", "r²SCAN relaxation in VASP (144 atoms): 662 s on 32 vCPUs (AMD EPYC).", "r²SCAN force constants in VASP, 4 runs (144 atoms): 1,910 to 3,439 s each on 32 vCPUs (AMD EPYC, Intel Xeon).", "the T-matrix, and the Boltzmann equation in phono3py, 3 runs: 171 to 182 s each on 16 vCPUs (AMD EPYC, Intel Xeon).", "the scattering's phase shifts, for any resonances, 3 runs: 66 to 81 s each on 16 vCPUs (AMD EPYC).", "HSE06 relaxation in VASP (72 atoms): 995 s on 16 vCPUs (AMD EPYC).", "HSE06 force constants in VASP, 8 runs (72 atoms): 1,653 to 3,126 s each on 16 vCPUs (AMD EPYC, Intel Xeon).", "PBEsol relaxation in VASP (72 atoms): 138 s on 16 vCPUs (AMD EPYC).", "PBEsol force constants in VASP (72 atoms): 1,900 s on 16 vCPUs (Intel Xeon)."]}